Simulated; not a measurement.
{"formula": "LuBiCl6", "space_group": "C2", "property": "phonon spectrum", "method": {"name": "harmonic phonons by finite displacements in r²SCAN+rVV10", "program": "The DFT code for the forces and phonopy 4.13 for the dynamical matrices, with our own scripts for the force constants, their interpolation and the sums", "known_error": "In our tests of r²SCAN on insulators without moments, the highest optical frequency at Γ, without any longitudinal shift, was typically 1.3% from the measured one (91 crystals) and the entropy at 298 K 1.2% (62), with nine in ten within about 6 and 4%, but one soft polar mode was 30% too low. Those tests had phonopy's usual interpolation, and not this one, which hasn't been tested against measurement. It's least sure for the softest sound waves, which it can make too stiff or too soft, and so for the displacements, above all in layers, chains or molecules."}, "notes": ["The force constants are from frozen waves at 6 distinct wavevectors, on a superlattice that is at least 12 Å across. 2 further waves were calculated apart, and the interpolation doesn't use them.", "The LO–TO splitting is from Born charges and ε∞ found by perturbation theory with r²SCAN.", "The optical frequencies at Γ are without the shift of the longitudinal modes.", "The sums over the modes are given whether or not the crystal survives to each temperature, and leave out anharmonicity and thermal expansion.", "An instability between the calculated wavevectors could be missed, as could a weak one to a uniform strain.", "The Debye temperature is that of a Debye spectrum with the same mean frequency, and can lie far from the usual one, which rests on the sound waves.", "Wavevectors q are in the reciprocal axes of the conventional cell. After ≡ comes the shortest equivalent one.", "The vibrations are calculated without spin–orbit coupling, which can shift them with such heavy atoms.", "The remaining notes are on the crystal's structure and ground state.", "Without spin–orbit coupling, the gap in r²SCAN+rVV10 of a compound of Pb, Bi or Po can be far wider than the real one, as it is in PbTe and Bi₂Te₃.", "With spin–orbit coupling a gap in r²SCAN+rVV10 is usually too narrow, so it needn't be nearer the real one than the gap without."], "caution": "Some of these results are doubtful; see the notes after them.", "structure": {"cell": {"a": 6.815, "b": 11.796, "c": 6.314, "beta": 110.92}, "sites": [["Lu", "2a", 0, 0, 0], ["Bi", "2a", 0, 0.6678, 0], ["Cl", "4c", 0.2274, 0.8414, 0.2543], ["Cl", "4c", 0.2332, 0.0051, 0.7546], ["Cl", "4c", 0.2467, 0.1542, 0.2491]], "relaxed_in": "r²SCAN+rVV10", "starting_structure": "a guess, made by putting other elements into another crystal's structure, and relaxing or resizing it with learned potentials"}, "values": {"has_imaginary_modes": null, "highest_frequency_cm-1": 270, "optical_frequencies_at_gamma_cm-1": [33, 54, 65, 70, 96, 98, 101, 105, 107, 157, 162, 169, 208, 210, 223, 223, 238, 242, 244, 248, 264], "highest_longitudinal_frequency_at_gamma_cm-1": 267, "frequencies_at_zone_boundary_cm-1": {"q = (1, 0, 0) ≡ (0, 1, 0)": [11, 28, 34, 60, 61, 71, 72, 74, 85, 97, 105, 117, 158, 162, 203, 212, 216, 225, 230, 240, 247, 251, 258, 267], "q = (1, 0, 1/2) ≡ (0, 1, 1/2)": [15, 29, 40, 58, 64, 65, 76, 83, 85, 89, 103, 111, 160, 167, 190, 214, 215, 228, 235, 242, 243, 248, 248, 262], "q = (1/2, 1/2, 0)": [18, 29, 36, 58, 66, 72, 75, 78, 85, 92, 102, 112, 158, 166, 197, 211, 221, 227, 231, 238, 245, 247, 258, 265], "q = (1/2, 1/2, 1/2)": [19, 27, 37, 55, 58, 64, 75, 78, 88, 90, 108, 115, 159, 167, 192, 211, 216, 223, 234, 239, 248, 250, 253, 264], "q = (0, 0, 1/2)": [20, 21, 27, 44, 60, 63, 69, 93, 98, 98, 106, 107, 159, 163, 175, 206, 209, 222, 223, 242, 243, 244, 263, 270]}, "dispersion_cm-1": {"(ζ, 0, 0)": {"ζ = 0": [0, 0, 0, 33, 54, 65, 70, 97, 98, 101, 107, 108, 162, 169, 201, 210, 217, 223, 229, 242, 243, 248, 264, 266], "ζ = 1/4*": [18, 19, 32, 38, 60, 70, 71, 88, 94, 98, 104, 111, 161, 169, 199, 208, 220, 224, 227, 242, 243, 248, 264, 264], "ζ = 1/2*": [28, 31, 38, 52, 65, 72, 76, 77, 88, 96, 100, 112, 163, 169, 196, 207, 222, 226, 228, 241, 245, 248, 259, 262], "ζ = 3/4*": [32, 33, 36, 59, 62, 65, 72, 78, 89, 97, 103, 114, 162, 171, 196, 206, 219, 226, 229, 241, 246, 252, 257, 263], "ζ = 1": [11, 28, 34, 60, 61, 71, 72, 74, 85, 97, 105, 117, 158, 162, 203, 212, 216, 225, 230, 240, 247, 251, 258, 267]}, "(0, ζ, 0)": {"ζ = 0": [0, 0, 0, 33, 54, 65, 70, 96, 98, 102, 105, 113, 157, 169, 207, 208, 216, 223, 237, 238, 245, 248, 263, 267], "ζ = 1/4*": [9, 10, 21, 34, 56, 65, 70, 94, 95, 101, 105, 114, 158, 169, 206, 208, 216, 223, 237, 237, 246, 248, 263, 267], "ζ = 1/2*": [12, 19, 37, 39, 59, 66, 70, 88, 91, 99, 106, 115, 159, 167, 204, 208, 216, 223, 235, 238, 248, 248, 262, 267], "ζ = 3/4*": [12, 25, 36, 54, 60, 69, 70, 80, 87, 98, 105, 117, 159, 163, 203, 210, 216, 224, 232, 240, 247, 250, 259, 267], "ζ = 1": [11, 28, 34, 60, 61, 71, 72, 74, 85, 97, 105, 117, 158, 162, 203, 212, 216, 225, 230, 240, 247, 251, 258, 267]}, "(0, 0, ζ)": {"ζ = 0": [0, 0, 0, 33, 54, 65, 70, 96, 98, 101, 105, 107, 157, 162, 175, 208, 210, 223, 223, 242, 244, 248, 264, 266], "ζ = 1/8*": [10, 10, 15, 34, 54, 66, 70, 96, 98, 100, 106, 107, 158, 162, 175, 208, 209, 223, 223, 242, 243, 248, 264, 267], "ζ = 1/4*": [17, 18, 25, 38, 54, 67, 69, 95, 98, 99, 106, 107, 160, 162, 176, 206, 209, 223, 223, 241, 242, 246, 264, 269], "ζ = 3/8*": [20, 21, 28, 43, 57, 66, 68, 94, 98, 98, 106, 107, 160, 163, 175, 206, 209, 222, 223, 242, 242, 244, 263, 270], "ζ = 1/2": [20, 21, 27, 44, 60, 63, 69, 93, 98, 98, 106, 107, 159, 163, 175, 206, 209, 222, 223, 242, 243, 244, 263, 270]}}, "density_of_states": {"bin_width_cm-1": 20, "percent_of_modes": [1, 11, 6, 13, 10, 8, 0, 0, 8, 3, 8, 10, 14, 5]}, "mean_frequency_cm-1": 145, "mean_frequency_by_element_cm-1": {"Lu": 100, "Bi": 84, "Cl": 162}, "debye_temperature_of_the_mean_frequency_K": 278, "widest_gap_cm-1": 40, "branch_groups": [{"branches": 12, "range_cm-1": [0, 117], "kinetic_energy_percent": {"Cl": 60, "Bi": 20, "Lu": 20}}, {"branches": 12, "range_cm-1": [157, 270], "kinetic_energy_percent": {"Cl": 90}}], "zero_point_energy_meV_per_atom": 26.9, "vibrational_free_energy_meV_per_atom": {"50 K": 25, "100 K": 19, "200 K": -7, "298 K": -43, "600 K": -198, "1000 K": -463}, "vibrational_entropy_J_per_K_mol_atoms": {"50 K": 7.7, "100 K": 17.1, "200 K": 31.0, "298 K": 40.2, "600 K": 57.1, "1000 K": 69.8}, "isochoric_heat_capacity_J_per_K_mol_atoms": {"50 K": 10.0, "100 K": 17.1, "200 K": 22.3, "298 K": 23.7, "600 K": 24.6, "1000 K": 24.8}, "isochoric_specific_heat_at_298_K_J_per_g_K": 0.317, "mean_on_site_force_constant_N_per_m": {"Lu": 166, "Bi": 143, "Cl": 68}, "rms_displacement_along_one_axis_at_298_K_Å": null, "rms_displacement_along_one_axis_at_0_K_Å": null, "rms_displacement_by_axis_at_298_K_Å": null}, "ground_state": {"method": "r²SCAN+rVV10", "program": "dft", "energy_above_hull_meV_per_atom": 13, "magnetic_order": "none"}, "notes_on_the_results": {"notes": ["For the interpolation, each force constant, apart from the dipoles' part, which is summed by Ewald's method, is shared among its pair's periodic images, with weights that fall as the seventh power of their distance, and the shares are then adjusted to meet Born and Huang's conditions of rotational invariance and zero stress. That leaves the modes at the superlattice's own wavevectors as they were calculated.", "Calculated apart, the lowest mode is 19 cm⁻¹ at q = (1/3, 0, −1/6), where the interpolation gives 22, and 9 cm⁻¹ at q = (0, 2/5, 0), where the interpolation gives 12.", "The zone's boundary is listed only where a wave doubles the cell. The softest mode there has 44% of its kinetic energy on Cl, 29% on Bi and 28% on Lu, and moves the atoms mostly along a. Cl moves furthest.", "A mode at Γ or on the zone's boundary is too soft, beside the calculation's noise, to be sure of its frequency or that it's real, so the displacements are unsettled and may be far off, and the sums at 50 to 200 K are less sure than the rest.", "The dispersion's lines are in the reciprocal axes of the conventional cell, and run from Γ up to the wave that doubles the primitive cell. A point with * is interpolated, which is least sure for the lowest branches, and can make a real mode imaginary, or an imaginary one real. At ζ = 0 the longitudinal modes have their shift for that direction."]}, "run_times": {"this_property": ["r²SCAN+rVV10 single point, 118 runs: from 14 s (8 atoms, 48 k-points) to 57 s (16 atoms, 24 k-points) on 4 vCPUs (Intel Xeon), summing to 69 min.", "r²SCAN+rVV10 single point, 25 runs: from 29 s to 2.1 min (both of those: 48 atoms, 9 k-points) on 16 vCPUs, summing to 24 min.", "r²SCAN DFPT permittivity and Born charges with their ground state (8 atoms, 36 k-points, further k-points of its own for the field's response): 13 s on 16 vCPUs (Intel Xeon).", "phonopy, phonon spectrum and thermal properties from given force constants (8 atoms): 3 s on 4 vCPUs (AMD EPYC).", "phonopy, phonon spectrum and thermal properties from given force constants (8 atoms): 7 s on 1 vCPU (Intel Xeon).", "phonopy, phonon density of states from given force constants (8 atoms): 3 s on 1 vCPU (Intel Xeon).", "phonopy, phonon dispersion from given force constants (8 atoms): 1 s on 1 vCPU (Intel Xeon).", "Together these used 11 vCPU-hours."]}}